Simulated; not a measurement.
{"formula": "Ra2RuF8", "space_group": "C2/m", "property": "refractive index and optical absorption", "method": {"name": "r²SCAN by independent particles, moved to HSE06's gap, without excitons, local fields, phonons or spin–orbit coupling", "program": "dft", "known_error": "We have no test on magnets, and in our tests on 54 other crystals with direct gaps over 1.2 eV, it missed the refractive index measured below the gap by 3% on average."}, "notes": ["Spin–orbit coupling, which is left out, may change the gap and this spectrum.", "The onsets share the error of HSE06's gap. In our one test on a magnet of a 4d or 5d metal HSE06's gap was about 2 eV wider than the measured one, and in 44 magnetic insulators of 3d metals it missed by 0.7 eV on average.", "The remaining notes are on the crystal's structure and ground state.", "Nearly all the compounds of Ra from which the hull is built are copies of like elements' compounds, so a missing competing phase is likelier than usual.", "The magnetic orders were compared without spin–orbit coupling, which is strong on Ru, and can change which is lowest.", "r²SCAN can choose the wrong magnetic order, or give one to a crystal that really has none."], "caution": "Some of these results are doubtful; see the notes after them.", "structure": {"cell": {"a": 10.957, "b": 8.15, "c": 5.064, "beta": 109.93}, "sites": [["Ra", "4i", 0.3338, 0, 0.6398], ["Ru", "2a", 0, 0, 0], ["F", "4i", 0.1039, 0, 0.7739], ["F", "4i", 0.4103, 0, 0.1948], ["F", "8j", 0.1154, 0.1665, 0.2384]], "relaxed_in": "r²SCAN", "starting_structure": "a guess, made by putting other elements into another crystal's structure, with its cell estimated from like compounds, by learned potentials and a fit to DFT's volumes"}, "values": {"refractive_index_at_long_wavelengths": 1.54, "electronic_permittivity": 2.38, "refractive_index_at_589_nm": 1.56, "refractive_index_at_589_nm_by_polarisation": {"along b": 1.53, "at 47° from c": 1.55, "at 27° from a": 1.59}, "birefringence_at_long_wavelengths": 0.049, "birefringence_at_589_nm": 0.054, "abbe_number": 53, "onset_of_direct_absorption_at_1_per_μm_eV": 4.16, "onset_above_band_gap_eV": 1.34, "onset_of_direct_absorption_at_10_per_μm_eV": 6.51, "direct_absorption_at_589_nm_per_μm": 0, "efficiency_of_an_ideal_solar_cell_0.5_μm_thick_by_direct_absorption_percent": 0.2}, "ground_state": {"method": "r²SCAN", "program": "dft", "energy_above_hull_meV_per_atom": 47, "magnetic_order": "antiferromagnetic", "kind_of_order_is_decided_in_this_method": false}, "notes_on_the_results": {"notes": ["Every transition is moved up by 1.86 eV, which makes the least direct gap 2.82 eV, as in HSE06. That is also its band gap.", "The transition across r²SCAN's least direct gap is forbidden or nearly so: its Kane energy 2|p|²/m is under 0.01 eV. No transition at that point up to 3.0 eV higher has a mean Kane energy of 1 eV.", "Direct absorption that is under 1 per μm, but can still matter in a thick piece, begins at the least direct gap of 2.82 eV.", "Some polarisation reaches 1 per μm at 4.14 eV, but from 4.38 to 5.02 eV none does, and only at 5.39 eV do they all. The first polarisation lies at 3° from c and the last at 32° from c, 35° apart. In between, the strongest absorption falls back to 0.00 per μm, at 4.52 eV.", "Up to 10 eV, the mean ε₂, smoothed by 0.1 eV, has peaks of 2.0 at 6.7 eV, 0.45 at 7.8 eV, 1.5 at 8.7 eV and 2.9 at 9.3 eV.", "Sunlight (AM1.5G) offers 3.0 mA/cm² above the band gap of 2.82 eV, of which a film 500 nm thick on a mirror, with no reflection at its front, absorbs 0.1. With only the radiative loss of a perfect absorber with that gap, a film's efficiency would be 0.2%. That is as uncertain as the absorption near the edge.", "The shift exceeds the gap that it corrects, so the strength of the absorption near the edge is uncertain. Where that absorption is strong, the index is uncertain too, even at long wavelengths. In a magnet one shift for all transitions is crude, and those within an ion's own shell, which colour many such crystals, are missing.", "A weaker band lies below the main absorption, and the onset at 1 per μm may be either's.", "The remaining notes are on the crystal's structure and ground state.", "The magnetic order is undecided, since the lowest states are too close to rank with confidence.", "The gap depends on the order: in r²SCAN and on the same k-points, another state, with a net moment of 2.0 μB per formula unit, has a gap that is 0.06 eV narrower.", "Without a U, the gap in r²SCAN of a compound with moments on an open d shell can be several times too narrow."]}, "run_times": {"this_property": ["HSE06 single point with band energies (22 atoms, 12 k-points, bands at 4 k-points, spin-polarised): 24 s on 32 vCPUs (AMD EPYC).", "r²SCAN single point with independent-particle optics, 2 runs (22 atoms, 112 k-points, spin-polarised): 2.7 min (1 k-point for the optics, 61 empty bands) and 80 min (113 empty bands, k·p interpolation between the k-points) on 16 vCPUs (Intel Xeon).", "Together these used 22 vCPU-hours."]}}